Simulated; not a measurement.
{"formula": "Ba2Mg3F10", "space_group": "C2/m", "property": "infrared spectrum", "method": {"name": "r²SCAN, from the harmonic vibrations at Γ and the Born charges", "program": "dft", "known_error": "In our tests of r²SCAN on 200 measured infrared and Raman lines of 41 crystals, half of the frequencies were within 1.6% and nine in ten within 7%, soft ones worst, but no intensity was compared with a measurement."}, "notes": ["By symmetry, the optical modes are 24Ag + 18Bg, seen in Raman spectra alone; and 18Au + 27Bu, seen in infrared spectra alone.", "Only a few kinds of bond are examined in naming a mode's motion, so it may also stretch others.", "The lines are at their harmonic, transverse frequencies. Stability away from Γ wasn't calculated. Intensities are areas, averaged over directions and for a mole of the formula as it's written. A relative one has the largest as 100, and is null where symmetry forbids the line. Brackets give the direction of the field that is absorbed. Only the main shares of the kinetic energy are given.", "The remaining notes are on the crystal's structure and ground state.", "The gap of a halide in r²SCAN is typically 25 to 35% too narrow, by our tests."], "caution": "Some of these results are doubtful; see the notes after them.", "values": {"infrared_active_lines": 45, "strongest_line_cm-1": 450, "its_intensity_km_per_mol": 378, "total_intensity_km_per_mol": 3786, "highest_polar_longitudinal_frequency_cm-1": 570, "lines": [{"frequency_cm-1": 52, "symmetry": "Au (∥ b)", "relative_intensity": 3, "raman_active": false, "kinetic_energy": "F 62%, Ba 37%"}, {"frequency_cm-1": 75, "symmetry": "Bg", "relative_intensity": null, "raman_active": true, "kinetic_energy": "Ba 86%"}, {"frequency_cm-1": 77, "symmetry": "Bu (⊥ b)", "relative_intensity": 6, "raman_active": false, "kinetic_energy": "Ba 69%, F 28%"}, {"frequency_cm-1": 78, "symmetry": "Ag", "relative_intensity": null, "raman_active": true, "kinetic_energy": "Ba 86%"}, {"frequency_cm-1": 83, "symmetry": "Ag", "relative_intensity": null, "raman_active": true, "kinetic_energy": "Ba 91%"}, {"frequency_cm-1": 87, "symmetry": "Bg", "relative_intensity": null, "raman_active": true, "kinetic_energy": "Ba 82%, F 17%"}, {"frequency_cm-1": 89, "symmetry": "Au (∥ b)", "relative_intensity": 22, "raman_active": false, "kinetic_energy": "F 69%, Ba 28%"}, {"frequency_cm-1": 92, "symmetry": "Bu (⊥ b)", "relative_intensity": 13, "raman_active": false, "kinetic_energy": "Ba 54%, F 39%"}, {"frequency_cm-1": 96, "symmetry": "Bu (⊥ b)", "relative_intensity": 20, "raman_active": false, "kinetic_energy": "F 63%, Ba 26%"}, {"frequency_cm-1": 98, "symmetry": "Au (∥ b)", "relative_intensity": 17, "raman_active": false, "kinetic_energy": "Ba 51%, F 44%"}, {"frequency_cm-1": 107, "symmetry": "Ag", "relative_intensity": null, "raman_active": true, "kinetic_energy": "Ba 94%"}, {"frequency_cm-1": 111, "symmetry": "Au (∥ b)", "relative_intensity": 5, "raman_active": false, "kinetic_energy": "F 62%, Mg 24%"}, {"frequency_cm-1": 113, "symmetry": "Bu (⊥ b)", "relative_intensity": 16, "raman_active": false, "kinetic_energy": "F 43%, Ba 36%, Mg 21%"}, {"frequency_cm-1": 123, "symmetry": "Bu (⊥ b)", "relative_intensity": 20, "raman_active": false, "kinetic_energy": "Ba 72%, F 19%"}, {"frequency_cm-1": 125, "symmetry": "Ag", "relative_intensity": null, "raman_active": true, "kinetic_energy": "Ba 82%, F 17%"}, {"frequency_cm-1": 127, "symmetry": "Bg", "relative_intensity": null, "raman_active": true, "kinetic_energy": "F 93%"}, {"frequency_cm-1": 137, "symmetry": "Ag", "relative_intensity": null, "raman_active": true, "kinetic_energy": "F 70%, Ba 27%"}, {"frequency_cm-1": 145, "symmetry": "Bg", "relative_intensity": null, "raman_active": true, "kinetic_energy": "F 78%, Ba 15%"}, {"frequency_cm-1": 148, "symmetry": "Bu (⊥ b)", "relative_intensity": 14, "raman_active": false, "kinetic_energy": "F 82%"}, {"frequency_cm-1": 148, "symmetry": "Au (∥ b)", "relative_intensity": 45, "raman_active": false, "kinetic_energy": "F 82%"}, {"frequency_cm-1": 159, "symmetry": "Ag", "relative_intensity": null, "raman_active": true, "kinetic_energy": "F 84%"}, {"frequency_cm-1": 167, "symmetry": "Bu (⊥ b)", "relative_intensity": 32, "raman_active": false, "kinetic_energy": "F 68%, Ba 20%"}, {"frequency_cm-1": 169, "symmetry": "Bg", "relative_intensity": null, "raman_active": true, "kinetic_energy": "F 87%"}, {"frequency_cm-1": 173, "symmetry": "Au (∥ b)", "relative_intensity": 2, "raman_active": false, "kinetic_energy": "F 95%"}, {"frequency_cm-1": 179, "symmetry": "Bu (⊥ b)", "relative_intensity": 10, "raman_active": false, "kinetic_energy": "F 85%"}, {"frequency_cm-1": 183, "symmetry": "Bg", "relative_intensity": null, "raman_active": true, "kinetic_energy": "F 71%, Mg 27%"}, {"frequency_cm-1": 192, "symmetry": "Ag", "relative_intensity": null, "raman_active": true, "kinetic_energy": "F 99%"}, {"frequency_cm-1": 196, "symmetry": "Au (∥ b)", "relative_intensity": 0, "raman_active": false, "kinetic_energy": "F 83%"}, {"frequency_cm-1": 201, "symmetry": "Ag", "relative_intensity": null, "raman_active": true, "kinetic_energy": "F 91%"}, {"frequency_cm-1": 207, "symmetry": "Bu (⊥ b)", "relative_intensity": 9, "raman_active": false, "kinetic_energy": "F 89%"}, {"frequency_cm-1": 208, "symmetry": "Bg", "relative_intensity": null, "raman_active": true, "kinetic_energy": "F 82%"}, {"frequency_cm-1": 210, "symmetry": "Au (∥ b)", "relative_intensity": 2, "raman_active": false, "kinetic_energy": "F 97%"}, {"frequency_cm-1": 213, "symmetry": "Bg", "relative_intensity": null, "raman_active": true, "kinetic_energy": "F 99%"}, {"frequency_cm-1": 216, "symmetry": "Ag", "relative_intensity": null, "raman_active": true, "kinetic_energy": "F 81%, Mg 18%"}, {"frequency_cm-1": 218, "symmetry": "Au (∥ b)", "relative_intensity": 0, "raman_active": false, "kinetic_energy": "F 96%"}, {"frequency_cm-1": 221, "symmetry": "Bg", "relative_intensity": null, "raman_active": true, "kinetic_energy": "F 86%"}, {"frequency_cm-1": 221, "symmetry": "Bu (⊥ b)", "relative_intensity": 10, "raman_active": false, "kinetic_energy": "F 81%, Mg 18%"}, {"frequency_cm-1": 229, "symmetry": "Au (∥ b)", "relative_intensity": 3, "raman_active": false, "kinetic_energy": "F 90%"}, {"frequency_cm-1": 233, "symmetry": "Bu (⊥ b)", "relative_intensity": 9, "raman_active": false, "kinetic_energy": "F 85%"}, {"frequency_cm-1": 234, "symmetry": "Ag", "relative_intensity": null, "raman_active": true, "kinetic_energy": "F 82%, Mg 17%"}, {"frequency_cm-1": 249, "symmetry": "Bu (⊥ b)", "relative_intensity": 5, "raman_active": false, "kinetic_energy": "F 84%, Mg 16%"}, {"frequency_cm-1": 255, "symmetry": "Bu (⊥ b)", "relative_intensity": 17, "raman_active": false, "kinetic_energy": "F 86%"}, {"frequency_cm-1": 258, "symmetry": "Bg", "relative_intensity": null, "raman_active": true, "kinetic_energy": "F 51%, Mg 48%"}, {"frequency_cm-1": 263, "symmetry": "Ag", "relative_intensity": null, "raman_active": true, "kinetic_energy": "F 80%, Mg 18%"}, {"frequency_cm-1": 271, "symmetry": "Bg", "relative_intensity": null, "raman_active": true, "kinetic_energy": "F 68%, Mg 32%"}, {"frequency_cm-1": 272, "symmetry": "Ag", "relative_intensity": null, "raman_active": true, "kinetic_energy": "F 64%, Mg 36%"}, {"frequency_cm-1": 277, "symmetry": "Bu (⊥ b)", "relative_intensity": 66, "raman_active": false, "kinetic_energy": "F 75%, Mg 24%"}, {"frequency_cm-1": 282, "symmetry": "Au (∥ b)", "relative_intensity": 0, "raman_active": false, "kinetic_energy": "F 99%"}, {"frequency_cm-1": 284, "symmetry": "Bu (⊥ b)", "relative_intensity": 64, "raman_active": false, "kinetic_energy": "F 67%, Mg 32%"}, {"frequency_cm-1": 293, "symmetry": "Bg", "relative_intensity": null, "raman_active": true, "kinetic_energy": "F 86%"}, {"frequency_cm-1": 294, "symmetry": "Ag", "relative_intensity": null, "raman_active": true, "kinetic_energy": "F 76%, Mg 24%"}, {"frequency_cm-1": 296, "symmetry": "Bg", "relative_intensity": null, "raman_active": true, "kinetic_energy": "F 81%, Mg 18%"}, {"frequency_cm-1": 300, "symmetry": "Ag", "relative_intensity": null, "raman_active": true, "kinetic_energy": "F 62%, Mg 38%"}, {"frequency_cm-1": 304, "symmetry": "Bu (⊥ b)", "relative_intensity": 27, "raman_active": false, "kinetic_energy": "F 82%, Mg 17%"}, {"frequency_cm-1": 316, "symmetry": "Bu (⊥ b)", "relative_intensity": 3, "raman_active": false, "kinetic_energy": "F 94%"}, {"frequency_cm-1": 317, "symmetry": "Au (∥ b)", "relative_intensity": 1, "raman_active": false, "kinetic_energy": "F 84%, Mg 16%", "motion": "stretches Mg–F"}, {"frequency_cm-1": 318, "symmetry": "Ag", "relative_intensity": null, "raman_active": true, "kinetic_energy": "F 67%, Mg 33%"}, {"frequency_cm-1": 324, "symmetry": "Bg", "relative_intensity": null, "raman_active": true, "kinetic_energy": "F 92%"}, {"frequency_cm-1": 331, "symmetry": "Bu (⊥ b)", "relative_intensity": 3, "raman_active": false, "kinetic_energy": "F 89%"}, {"frequency_cm-1": 334, "symmetry": "Au (∥ b)", "relative_intensity": 17, "raman_active": false, "kinetic_energy": "F 83%, Mg 16%", "motion": "stretches Mg–F"}, {"frequency_cm-1": 348, "symmetry": "Bu (⊥ b)", "relative_intensity": 6, "raman_active": false, "kinetic_energy": "F 94%", "motion": "stretches Mg–F"}, {"frequency_cm-1": 348, "symmetry": "Ag", "relative_intensity": null, "raman_active": true, "kinetic_energy": "F 82%, Mg 17%"}, {"frequency_cm-1": 352, "symmetry": "Au (∥ b)", "relative_intensity": 35, "raman_active": false, "kinetic_energy": "F 70%, Mg 30%"}, {"frequency_cm-1": 374, "symmetry": "Ag", "relative_intensity": null, "raman_active": true, "kinetic_energy": "F 80%, Mg 19%"}, {"frequency_cm-1": 383, "symmetry": "Ag", "relative_intensity": null, "raman_active": true, "kinetic_energy": "F 90%", "motion": "stretches Mg–F"}, {"frequency_cm-1": 389, "symmetry": "Au (∥ b)", "relative_intensity": 1, "raman_active": false, "kinetic_energy": "F 91%", "motion": "stretches Mg–F"}, {"frequency_cm-1": 395, "symmetry": "Bu (⊥ b)", "relative_intensity": 3, "raman_active": false, "kinetic_energy": "F 67%, Mg 33%", "motion": "stretches Mg–F"}, {"frequency_cm-1": 409, "symmetry": "Bg", "relative_intensity": null, "raman_active": true, "kinetic_energy": "F 68%, Mg 32%", "motion": "stretches Mg–F"}, {"frequency_cm-1": 416, "symmetry": "Ag", "relative_intensity": null, "raman_active": true, "kinetic_energy": "F 86%", "motion": "stretches Mg–F"}, {"frequency_cm-1": 418, "symmetry": "Bu (⊥ b)", "relative_intensity": 34, "raman_active": false, "kinetic_energy": "F 52%, Mg 48%", "motion": "stretches Mg–F"}, {"frequency_cm-1": 425, "symmetry": "Au (∥ b)", "relative_intensity": 93, "raman_active": false, "kinetic_energy": "Mg 54%, F 46%", "motion": "stretches Mg–F"}, {"frequency_cm-1": 428, "symmetry": "Bu (⊥ b)", "relative_intensity": 37, "raman_active": false, "kinetic_energy": "F 62%, Mg 38%", "motion": "stretches Mg–F"}, {"frequency_cm-1": 429, "symmetry": "Bg", "relative_intensity": null, "raman_active": true, "kinetic_energy": "Mg 85%", "motion": "stretches Mg–F"}, {"frequency_cm-1": 450, "symmetry": "Bu (⊥ b)", "relative_intensity": 100, "raman_active": false, "kinetic_energy": "F 64%, Mg 36%", "motion": "stretches Mg–F"}, {"frequency_cm-1": 463, "symmetry": "Bg", "relative_intensity": null, "raman_active": true, "kinetic_energy": "F 53%, Mg 47%", "motion": "stretches Mg–F"}, {"frequency_cm-1": 470, "symmetry": "Ag", "relative_intensity": null, "raman_active": true, "kinetic_energy": "F 78%, Mg 21%", "motion": "stretches Mg–F"}, {"frequency_cm-1": 471, "symmetry": "Au (∥ b)", "relative_intensity": 40, "raman_active": false, "kinetic_energy": "Mg 57%, F 43%", "motion": "stretches Mg–F"}, {"frequency_cm-1": 471, "symmetry": "Bu (⊥ b)", "relative_intensity": 5, "raman_active": false, "kinetic_energy": "F 69%, Mg 31%", "motion": "stretches Mg–F"}, {"frequency_cm-1": 472, "symmetry": "Ag", "relative_intensity": null, "raman_active": true, "kinetic_energy": "Mg 61%, F 39%", "motion": "stretches Mg–F"}, {"frequency_cm-1": 473, "symmetry": "Bg", "relative_intensity": null, "raman_active": true, "kinetic_energy": "F 63%, Mg 37%", "motion": "stretches Mg–F"}, {"frequency_cm-1": 485, "symmetry": "Au (∥ b)", "relative_intensity": 58, "raman_active": false, "kinetic_energy": "F 68%, Mg 32%", "motion": "stretches Mg–F"}, {"frequency_cm-1": 493, "symmetry": "Bu (⊥ b)", "relative_intensity": 47, "raman_active": false, "kinetic_energy": "Mg 53%, F 47%", "motion": "stretches Mg–F"}, {"frequency_cm-1": 504, "symmetry": "Bu (⊥ b)", "relative_intensity": 46, "raman_active": false, "kinetic_energy": "F 56%, Mg 43%", "motion": "stretches Mg–F"}, {"frequency_cm-1": 506, "symmetry": "Ag", "relative_intensity": null, "raman_active": true, "kinetic_energy": "Mg 74%, F 26%", "motion": "stretches Mg–F"}, {"frequency_cm-1": 516, "symmetry": "Ag", "relative_intensity": null, "raman_active": true, "kinetic_energy": "F 69%, Mg 31%", "motion": "stretches Mg–F"}, {"frequency_cm-1": 517, "symmetry": "Bu (⊥ b)", "relative_intensity": 37, "raman_active": false, "kinetic_energy": "F 57%, Mg 43%", "motion": "stretches Mg–F"}, {"frequency_cm-1": 537, "symmetry": "Ag", "relative_intensity": null, "raman_active": true, "kinetic_energy": "F 53%, Mg 47%", "motion": "stretches Mg–F"}]}, "structure": {"cell": {"a": 18.487, "b": 5.931, "c": 7.783, "beta": 112}, "sites": [["Ba", "4i", 0.1143, 0, 0.7203], ["Ba", "4i", 0.2172, 0, 0.3154], ["Mg", "4g", 0, 0.2465, 0], ["Mg", "4i", 0.3227, 0, 0.984], ["Mg", "4i", 0.4262, 0, 0.5456], ["F", "4e", 0.25, 0.25, 0], ["F", "4h", 0, 0.2805, 0.5], ["F", "4i", 0.0168, 0, 0.1801], ["F", "4i", 0.2634, 0, 0.7195], ["F", "4i", 0.3664, 0, 0.2566], ["F", "4i", 0.4781, 0, 0.8179], ["F", "8j", 0.1107, 0.2473, 0.0263], ["F", "8j", 0.148, 0.262, 0.4736]], "relaxed_in": "r²SCAN", "starting_structure": "a calculated one from the Materials Project"}, "ground_state": {"method": "r²SCAN", "program": "dft", "energy_above_hull_meV_per_atom": 0, "magnetic_order": "none"}, "notes_on_the_results": {"notes": ["The second strongest line, at 425 cm⁻¹, is 93% as strong as the strongest, so a small error could make them change places.", "The Born charges, as means over directions and each element's atoms, are 2.62 for Ba, 2.03 for Mg and −1.13 for F. A line's dipole needn't follow from the mean Born charges, since their principal values run from −1.41 to −0.86 for F."]}, "run_times": {"this_property": ["r²SCAN DFPT Γ-point phonons, permittivity and Born charges with their ground state (30 atoms, 24 k-points, further k-points of its own for the field's response): 5 s on one H100 GPU."]}}